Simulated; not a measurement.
{"formula": "Ba3CaO4", "space_group": "Amm2", "property": "surface energy and band edges", "of": {"face": "(0 1 1)", "terminations": ["Ba2O, with O at 0.39 Å beneath it as cut", "BaO2, with Ca at 0.17 Å beneath it as cut"]}, "method": {"name": "r²SCAN on a slab", "program": "dft"}, "notes": ["Those differ slightly, which adds to the error of any difference between the runs, and can by itself fail a check.", "The cut breaks 10.3 Ba–O (2.70 to 2.75 Å) bonds per nm², for the two new faces together.", "The slab's two sides differ, so its energy and stress are their means, and any pair of numbers is in the order of the terminations.", "The slab is bare and stoichiometric. A learned potential (PET-OMat) chose its cut.", "The remaining notes are on the crystal's structure and ground state.", "The gap in r²SCAN is typically 20 to 30% too narrow, by our tests."], "caution": "Some of these results are doubtful; see the notes after them.", "values": {"mean_surface_energy_J_per_m2": null, "ionisation_energy_eV": null, "electron_affinity_eV": null}, "structure": {"cell": {"a": 5.317, "b": 7.775, "c": 7.768}, "sites": [["Ba", "2a", 0, 0, 0], ["Ba", "4e", 0.5, 0.2499, 0.246], ["Ca", "2a", 0, 0, 0.4725], ["O", "2b", 0.5, 0, 0.5049], ["O", "2b", 0.5, 0, 0.9955], ["O", "4d", 0, 0.2205, 0.2879]], "relaxed_in": "r²SCAN", "starting_structure": "a calculated one from the Open Quantum Materials Database", "slab": {"atoms": 32, "thickness_A": 22.0, "surface_cell": {"a": 5.32, "b": 5.5, "gamma": 90.0}}}, "ground_state": {"method": "r²SCAN", "program": "dft", "energy_above_hull_meV_per_atom": 103, "magnetic_order": "none"}, "notes_on_the_results": {"notes": ["As cut, the slab has an electric field inside, from a polar cut or from charge that passes between its sides, and it wasn't relaxed. Another termination of this face needn't have one. Such a field tilts a slab's levels, and makes its energy depend on its thickness. So its figures are unreliable, and none is given as a value."], "on_the_method": {"known_error": "None applies, since it gives no value."}}, "run_times": {"this_property": ["The learned potential PET-OMat, first guess at the structure, which DFT may not use (8 atoms): 9 s on 4 vCPUs (AMD EPYC).", "The learned potential PET-OMat, screening and relaxations of candidate slabs, 4 runs (at most 128 atoms): from 62 s (1 face) to 4.8 min (12 faces) on 16 vCPUs (AMD EPYC), summing to 10 min.", "r²SCAN single point, 6 runs: from 6 s (8 atoms, 80 k-points) to 94 s (8 atoms, 1,485 k-points) on 4 vCPUs, summing to 4.9 min.", "r²SCAN single point, 4 runs (cell with vacuum): from 28 s (40 atoms, 12 k-points) to 7.3 min (64 atoms, 55 k-points) on 16 vCPUs (Intel Xeon), summing to 12 min.", "r²SCAN single point (64 atoms, 8 k-points, cell with vacuum): 4 s on one H100 GPU.", "r²SCAN single point, 6 runs: from 5 s (8 atoms, 80 k-points) to 72 s (24 atoms, 12 k-points, cell with vacuum) on 4 vCPUs, summing to 3.0 min.", "r²SCAN relaxation in a fixed cell, 2 runs (24 atoms, cell with vacuum): 28 s (9 k-points, 7 steps) and 40 s (12 k-points, 4 steps) on 4 vCPUs.", "r²SCAN relaxation in a fixed cell (32 atoms, 9 k-points, cell with vacuum, 9 steps): 77 s on 4 vCPUs (Intel Xeon Platinum 8488C).", "r²SCAN relaxation in a fixed cell (40 atoms, 12 k-points, cell with vacuum, 8 steps): 37 s on 16 vCPUs (Intel Xeon).", "r²SCAN single point with band energies, 2 runs (cell with vacuum): 46 s (32 atoms, 16 k-points, bands at 24 k-points) and 54 s (40 atoms, 12 k-points, bands at 22 k-points) on 16 vCPUs (Intel Xeon).", "r²SCAN single point with band energies (8 atoms, 54 k-points, bands at 1 k-point): 7 s on 4 vCPUs (Intel Xeon 6975P-C).", "HSE06 single point with band energies (8 atoms, 54 k-points, bands at 1 k-point): 10 s on 16 vCPUs (Intel Xeon).", "HSE06 single point, 2 runs (24 atoms, cell with vacuum): 36 s (9 k-points) and 46 s (6 k-points) on 16 vCPUs (Intel Xeon).", "r²SCAN single point (32 atoms, 16 k-points, cell with vacuum): 97 s on 4 vCPUs (AMD EPYC 9R45).", "r²SCAN single point, 3 runs (32 atoms, cell with vacuum): from 37 s (16 k-points) to 3.7 min (110 k-points) on 16 vCPUs, summing to 6.1 min.", "Together these used 9.4 vCPU-hours and 4 s of an H100.", "These runs were for 6 cuts of its faces together."]}}